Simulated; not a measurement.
{"formula": "U5O12Cl", "space_group": "Pmma", "property": "relaxed structure and formation energy", "method": {"name": "r²SCAN+U (U = 1 eV on uranium)", "program": "dft", "known_error": "On oxides and halides of Ce and uranium in our tests, it missed measured formation enthalpies by 0.04 eV per atom on average."}, "notes": ["A learned potential took the relaxation's first steps, and DFT finished it. No distortion of lower symmetry was looked for, except any that an order of spins or orbitals brings, so the crystal may be unstable against one.", "The values with spin–orbit coupling rest on a further run, with no atom moved and the spins started along c. All the others leave it out.", "The hull is built from a list of measured and predicted phases of these elements, in the same method. Most of those were relaxed by a learned potential and then loosely by DFT, which in a few left the potential's cell as it was.", "The energies of the metals with a U, and of O₂, F₂ and Cl₂, each have a shift that is fitted to measured formation enthalpies.", "A label such as U1 counts that element's sites, in the structure's order.", "The formation energy is relative to uranium's fitted energy, O₂'s fitted energy and Cl₂'s fitted energy.", "Our list of phases has no other structure of this formula, so none was compared.", "The relaxed crystal is itself among the listed phases, one from the Materials Project.", "The moments on uranium are the spins alone, without the orbital moment, which opposes the spin and is usually as large or larger. The real moments on uranium, and their order, may be quite different, or they may vanish.", "Uranium has no stable isotope, so this crystal is radioactive.", "Its gap is called direct or indirect in the zone of the magnetic cell, which is twice as large as the crystal's primitive cell and folds its bands.", "The formation energy isn't corrected for spin–orbit coupling.", "In our tests on UO₂, CeO₂ and CeF₃, the gap in r²SCAN+U was about 1 to 3 eV too narrow (against the measured gaps in Chen and Kaltsoyannis, J. Phys. Chem. C 126, 11426, 2022; Lukens et al., Chemical Science, 2023; and Itoh et al., Journal of Luminescence, 2009).", "With spin–orbit coupling a gap in r²SCAN+U is usually too narrow, so it needn't be nearer the real one than the gap without.", "r²SCAN+U can choose the wrong magnetic order, or give one to a crystal that really has none."], "caution": "Some of these results are doubtful; see the notes after them.", "values": {"formation_energy_eV_per_atom": -3.378, "energy_above_hull_meV_per_atom": 0, "band_gap_eV": 1.72, "gap_is_direct": true, "least_direct_gap_eV": 1.72, "density_g_per_cm3": 8.07, "volume_Å3_per_atom": 16.21, "magnetic_order": "antiferromagnetic", "kind_of_order_is_decided_in_this_method": true, "net_moment_μB_per_formula_unit": 0.0, "band_gap_with_spin_orbit_eV": 1.49, "dimensions_of_bonding": 3, "is_polar": false, "nearest_neighbours_Å": {"U–O": 2.07, "U–Cl": 2.77}, "neighbours": {"U1": "7 O (2 at 2.07, 4 at 2.25 and 1 at 2.76 Å) [distorted UO₇ pentagonal bipyramid]", "U2": "6 O at 2.07 to 2.35 Å and 1 Cl at 2.77 Å [UO₆Cl pentagonal bipyramid]", "U3": "6 O at 2.07 to 2.29 Å and 1 Cl at 3.23 Å [distorted UO₆Cl pentagonal bipyramid]", "O1": "3 U (2 at 2.12 and 1 at 2.76 Å, the nearest two 151° apart)", "O2, O6 and O7": "2 U at 2.07 Å (178 to 179° apart)", "O3, O4 and O5": "3 U at 2.13 to 2.35 Å", "Cl": "4 U (2 at 2.77 and 2 at 3.23 Å, the nearest two 180° apart)"}, "shortest_distances_of_other_pairs_Å": {"U–U": 3.59}, "lowest_mixture_of_other_formulas": [{"formula": "U2O5", "space_group": "C2/c", "share_of_atoms": 0.778, "formation_energy_eV_per_atom": -3.477, "structure_is_by_analogy": true}, {"formula": "UO2Cl", "space_group": "Cmcm", "share_of_atoms": 0.222, "formation_energy_eV_per_atom": -3.021, "structure_is_by_analogy": true}], "energy_above_that_mixture_meV_per_atom": -3}, "measured": ["Measured on U5O12Cl (phase not stated): formation enthalpy -5854.4 kJ/mol (single crystal, 298 K).", "Measured on U5O12Cl (phase not stated): formation enthalpy -5854.4 kJ/mol, or -3.3709 eV/atom (single crystal, 298 K)."], "structure": {"cell": {"a": 19.702, "b": 4.14, "c": 7.156}, "sites": [["U", "2e", 0.25, 0, 0.2513], ["U", "4i", 0.0702, 0, 0.3356], ["U", "4i", 0.1458, 0, 0.7922], ["O", "2e", 0.25, 0, 0.8658], ["O", "2f", 0.25, 0.5, 0.2482], ["O", "4i", 0.0485, 0, 0.6278], ["O", "4i", 0.1479, 0, 0.1092], ["O", "4i", 0.1719, 0, 0.4799], ["O", "4j", 0.0701, 0.5, 0.3326], ["O", "4j", 0.1441, 0.5, 0.7912], ["Cl", "2a", 0, 0, 0]], "relaxed_in": "r²SCAN+U (U = 1 eV on uranium)", "before_relaxation": {"source": "a calculated one from the Materials Project", "space_group": "Pmma", "cell": {"a": 19.656, "b": 4.133, "c": 7.135}, "sites": [["U", "2e", 0.25, 0, 0.2506], ["U", "4i", 0.0701, 0, 0.3346], ["U", "4i", 0.1458, 0, 0.7915], ["O", "2e", 0.25, 0, 0.8657], ["O", "2f", 0.25, 0.5, 0.248], ["O", "4i", 0.0486, 0, 0.6273], ["O", "4i", 0.1479, 0, 0.1086], ["O", "4i", 0.1719, 0, 0.4792], ["O", "4j", 0.07, 0.5, 0.3315], ["O", "4j", 0.1439, 0.5, 0.7904], ["Cl", "2a", 0, 0, 0]]}}, "notes_on_the_results": {"notes": ["Through its 7 O, U1 shares edges with 4 U, and corners with 4 U. Through its 6 O and 1 Cl, U2 shares edges with 5 U, and corners with 3 U. Through its 6 O and 1 Cl, U3 shares edges with 4 U, and corners with 5 U.", "Occupations of the f shells' natural orbitals, out of 1 for each spin, with U = 1 eV on uranium: U1, majority 0.99, 0.28, 0.19, 0.16, 0.09, 0.08, 0.06 and minority 0.20, 0.15, 0.13, 0.08 × 2, 0.06, 0.01; U2, majority 0.99, 0.28, 0.18, 0.14, 0.10 × 2, 0.05 and minority 0.20, 0.14, 0.11, 0.10 × 2, 0.05, 0.02; U3, majority 0.99, 0.28, 0.21, 0.16, 0.09, 0.08, 0.06 and minority 0.20, 0.16, 0.13, 0.08, 0.07, 0.06, 0.01. These 5f orbitals are found without spin–orbit coupling, which would mix them, so the real states are combinations of them.", "The electrons with a U may settle in several states, and this is the lowest that a search found in this cell.", "Its band edges weren't searched for again with spin–orbit coupling, so its gap with that may be too wide."]}, "run_times": {"relaxation_and_ground_state": ["The learned potential PET-OMat, first guess at the structure, which DFT may not use (36 atoms): 14 s on 4 vCPUs (AMD EPYC).", "r²SCAN+U single point, 61 runs: from 22 s (36 atoms, 15 k-points, spin-polarised, light settings) to 8.6 min (72 atoms, 40 k-points, spin-polarised) on 16 vCPUs, summing to 60 min.", "r²SCAN+U single point, 15 runs (36 atoms, light settings): from 50 s to 99 s (both of those: 15 k-points, spin-polarised) on 4 vCPUs (AMD EPYC), summing to 20 min.", "r²SCAN+U search for the lowest filling of the orbitals (36 atoms, 6 k-points, spin-polarised, light settings): 2.0 min on 4 vCPUs (AMD EPYC).", "r²SCAN+U search for the lowest filling of the orbitals (72 atoms, 4 k-points, spin-polarised, light settings): 45 s on 16 vCPUs (AMD EPYC).", "r²SCAN+U relaxation (36 atoms, 18 k-points, spin-polarised, 8 steps): 6.3 min on 16 vCPUs (Intel Xeon).", "r²SCAN+U single point with band energies (72 atoms, 40 k-points, bands at 37 k-points, spin-polarised): 14 min on 32 vCPUs (AMD EPYC).", "r²SCAN+U single point with band energies, 2 runs (72 atoms, spin-polarised): 9.9 min (40 k-points, bands at 23 k-points) and 11 min (9 k-points, bands at 15 k-points) on 16 vCPUs.", "r²SCAN+U+SOC single point with band energies (72 atoms, 9 k-points, bands at 15 k-points): 34 min on 32 vCPUs (Intel Xeon).", "Together these used 50 vCPU-hours."]}}